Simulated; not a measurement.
{"step": "Ru(dmbd)(CO)3* → Ru(dmbd)(CO)2* + CO*", "covered_by": "H*, 26 in the cell, or 16.1 a nm²", "abbreviations": {"dmbd": "2,3-dimethylbutadiene, C6H10"}, "face": "RuAl(100)", "about": "Part of a network of reactions for the thermal atomic layer deposition of RuAl on itself. The slab was cut from the crystal at rev-vdW-DF2's lattice (a = 2.993 Å), and is 8.8 Å thick, with its lowest 57% of atoms held and Al outermost. In rev-vdW-DF2 it had the lowest surface energy of 8 endings of 5 low-index faces that aren't polar, each in its smallest cell, at chemical potentials midway between those of the film's equilibria with its two neighbouring solids. In rev-vdW-DF2's tests of this slab with Cl, CO and an adatom, a finer k-mesh than the energies' moved an energy of adsorption by up to 0.02 eV (0.9%), a wider cell (where the site was the same) by 0.02 eV (0.9%), and more held layers by 0.02 eV (1.2%), where the percentages are of those energies' mean size.", "method": "Plane-wave PAW DFT in our DFT code. rev-vdW-DF2 made the structures and vibrations, from starts that learned potentials proposed, and r²SCAN+rVV10, optB88-vdW and RPBE are single points on those structures. optB88-vdW is close kin to rev-vdW-DF2, so their agreement shows little. RPBE has no dispersion, so it binds large fragments too weakly, to the slab and to each other. A star marks what is adsorbed. Energies are electronic, with no zero-point energy unless they say so. PET-MAD ran with D3 dispersion. The slab is Al72Ru54, with its lowest 72 atoms held, in a cell of 1.61 nm² by 27.5 Å, with a dipole correction. Its k-mesh is 2×2 shifted for structures and 3×3 for energies, which are extrapolated from a Gaussian smearing of 0.2 eV. Each energy had a search for lower electronic states. rev-vdW-DF2's also tested for a magnet, and the other methods have spin only where it found one. In a bond or a structure the slab's atoms are marked (s) and the layer's (l), and z is from the slab's highest atom under the layer alone. Atoms count as bonded within 1.22 times the sum of their covalent radii plus 0.1 Å, and hollows of different stacking aren't told apart. Wavenumbers are with the slab held still, so by the reduced mass the stretch of a bond to one of its atoms is too low, by up to about half where that atom is much the lighter. The layer is held still too, so the stretch of a heavy atom's bond to one of its light atoms can be several times too low. The layer's copies are spectators, and whatever the equation names is added to them. Every structure has that same count, which stay whole on the slab but are arranged anew, and its energy is taken against the layer alone, as its own search arranged it, which needn't be the lowest way. What is added can squeeze the spectators into the rest of a small cell, which can cost more than on a wide face at this coverage. Only a metal atom that is added, bare or in a complex, may bond to spectators, and not if one of its ligands is their like. Any other bond to one counts as another species, and so as another step. Whether such a layer would form, or last at a process's temperature, isn't tested here. Each reactant and product is at its lowest found, in a cell of its own with the whole layer. But Ru(dmbd)(CO)3* was sought by landing the free molecule, so a lower form may lie behind a barrier. A path may pass through such a form, and the values still count from the given one.", "the_layer_alone_in_rev-vdW-DF2": {"copies_by_their_bonds": {"H to 1 Ru": 15, "H to 1 Al": 11}}, "search": "The learned potential PET-MAD began 18 scans and 40 guesses with the bonds half made, tried tops in 128 further arrangements of the spectators, and refined the lowest. DFT tried 3 of its lowest paths, and a lower one may exist. Moves between sites, of the spectators too, are taken to be faster than the step.", "known_errors": ["Against 15 barriers of small molecules on Ru, Rh, Ir and NiAl, derived from measurements (three are those of functionals that match molecular beams, one of them RPBE), the mean absolute error was 0.41 eV (46% of the mean size) in rev-vdW-DF2, 0.50 (55%) in r²SCAN+rVV10, 0.35 (39%) in optB88-vdW and 0.16 (18%) in RPBE. On average rev-vdW-DF2 put the 7 from the gas 0.56 eV (77%) too low, the 5 splittings on the surface 0.29 eV (31%) too low and the 3 recombinations 0.28 eV (22%) too high. In rev-vdW-DF2, 29 differences between them of over 0.2 eV (0.87 on average) were 58% off, and 86% had the right sign. So rev-vdW-DF2 missed our pass mark (0.2 eV and 25%, with differences under 50% off and 85% right in sign). RPBE met it. Trends between faces are barely tested. No measured case had a halogen, a precursor or a large ligand, or was on Mo or a silicide.", "In all 26 whole reactions that were checked against tabulated enthalpies (of metal halides, carbonyls and RuO₄), all four methods put the way from the gaseous precursor to the film too far uphill, by a mean 1.6 to 1.9 eV a molecule (47% to 57% of the mean size). Their spread doesn't show this error, and how it's shared among the steps is unknown.", "That check is of clean faces. Among spectators only two values were checked, water's binding among O on Ru and CO's barrier to burning among O on Rh (with 0.44 of a layer, against the measured 0.5), and the mean absolute error was 0.18 eV (20% of the mean size) in rev-vdW-DF2, 0.33 (37%) in r²SCAN+rVV10, 0.18 (21%) in optB88-vdW and 0.27 (30%) in RPBE. These are too few for a pass.", "A lower arrangement may exist. A fragment that is no step's reactant has seldom had such a start.", "Of 161 random states and tops on covered faces, a search twice as long from another seed found one lower by over 0.1 eV for 29 (18%), by 1.12 eV at most, and only a higher one for 25. It found one for 1 of the 2 that had none.", "In 14 random cases with no spin in the narrower cells, VASP's r²SCAN+rVV10 gave the saddles' heights over their two ends within 0.008 eV of this program's on average (1.0% of their mean size), and 0.04 eV at worst."], "outcome": "The top is a saddle that was converged on DFT's forces, with a negative curvature along its mode. DFT relaxations from its two sides gave the structures before and after it. Those could stop at 0.05 eV/Å, so either may be a shelf and no true minimum.", "top_above_the_reactants_eV": {"covered": {"rev-vdW-DF2": 0.85, "r²SCAN+rVV10": 0.93, "optB88-vdW": 0.9, "RPBE": 0.77, "range": "0.16 eV, 19% of their mean size (0.08 eV without RPBE)"}, "clean": {"rev-vdW-DF2": 0.83, "r²SCAN+rVV10": 0.89, "optB88-vdW": 0.89, "RPBE": 0.96}}, "top_above_the_free_molecule_eV": {"covered": {"rev-vdW-DF2": -1.53, "r²SCAN+rVV10": -1.87, "optB88-vdW": -1.57, "RPBE": 0.55, "range": "2.42 eV, 175% of their mean size (0.34 eV without RPBE)", "signs": "differ, but only by RPBE's"}, "clean": {"rev-vdW-DF2": -0.57, "r²SCAN+rVV10": -0.5, "optB88-vdW": -0.7, "RPBE": 1.1}}, "rise_of_the_top_from_the_clean_face_eV": {"rev-vdW-DF2": -0.96, "r²SCAN+rVV10": -1.38, "optB88-vdW": -0.88, "RPBE": -0.55, "range": "0.83 eV, 88% of their mean size (0.50 eV without RPBE)", "signs": "agree"}, "entrance": "PET-MAD pressed the molecule through the layer onto the slab and lifted it off in several ways, and DFT relaxed only the highest point of the lowest one or two, with the height of its centre held and springs that keep its bonds from stretching far, which can raise it. A point whose layer then moved by over 0.8 Å is passed over, so the easiest way in may be lower. It lay 2.3 Å from the slab, and at -0.85 eV against the free molecule in rev-vdW-DF2. So no clear barrier over the gas was seen, but the potential may hide one further in.", "rates": {"about": "By transition-state theory, at kT/h over the highest in free energy of the top and the two sides, with no tunnelling, diffusion or count of equivalent paths. Where two fragments meet, a constant is per site, and is to be multiplied by both coverages. The adsorbate's atoms vibrate harmonically on a rigid slab, with imaginary modes and those under 50 cm⁻¹ raised to that, which understates the entropy of what is loosely bound. They leave out the layer's own vibrations and the entropy of its arrangements. The products apart have no energy here, so no rise to them is counted.", "°C": [200, 300, 400], "forward": {"rev-vdW-DF2_zero_point_change_to_the_top_eV": -0.04, "rev-vdW-DF2_prefactor_over_the_top_at_300_°C_per_s": "2.9e+12", "log10_rate_constant_per_s": {"rev-vdW-DF2": [3.8, 5.4, 6.4], "r²SCAN+rVV10": [2.9, 4.6, 5.8], "optB88-vdW": [3.2, 4.8, 6.0], "RPBE": [4.6, 6.0, 7.0], "range": [1.7, 1.4, 1.2], "range_without_RPBE": [0.9, 0.8, 0.6]}}, "from_the_gas": {"about": "Of an ideal gas that is trapped at every collision, and then either leaves or takes this step, on 15 sites a nm². It assumes a free way to where the path begins, which may be a ready hole in the layer, so the real chance may be orders of magnitude lower.", "collisions_per_site_and_s_at_10_Pa": [4900.0, 4500.0, 4100.0], "log10_chance_per_collision_if_the_way_in_is_free": {"rev-vdW-DF2": [0.0, 0.0, 0.0], "r²SCAN+rVV10": [0.0, 0.0, 0.0], "optB88-vdW": [0.0, 0.0, 0.0], "RPBE": [-13.7, -12.6, -11.8], "range": [13.7, 12.6, 11.8], "range_without_RPBE": [0.0, 0.0, 0.0]}}}, "in_rev-vdW-DF2": {"apart": {"Ru(dmbd)(CO)3*": "Ru to 1 Al; C to 1 Al; O to 1 Al (×2)"}, "along_the_path": {"before": {"eV_against_the_top_on_the_structures_mesh": -0.22, "parting_Ru1–C18_Å": 2.22, "bonded": "Ru to 1 Al; C to 1 Al; O to 1 Al (×2)"}, "top": {"eV_against_the_top_on_the_structures_mesh": 0.0, "parting_Ru1–C18_Å": 2.85, "bonded": "Ru to 1 Al; C to 1 Al; C to 3 Al; O to 1 Al (×2)"}, "after": {"eV_against_the_top_on_the_structures_mesh": -0.11, "parting_Ru1–C18_Å": 3.57, "bonded": "Ru to 2 Al; C to 1 Al; C to 3 Al and 1 Ru; O to 1 Al (×2)"}}, "at_the_top": {"bonds_to_the_slab_Å": {"Ru1–Al(s)": [2.61], "C11–Al(s)": [2.24], "C18–Al(s)": [1.94, 2.34, 2.36], "O19–Al(s)": [1.88], "O21–Al(s)": [2.0]}, "own_bonds_Å": {"Ru1–C2": 2.26, "Ru1–C5": 2.25, "C2–C5": 1.42, "C5–C6": 1.5, "Ru1–C10": 2.16, "C5–C10": 1.43, "Ru1–C11": 2.38, "C10–C11": 1.49, "C10–C14": 1.5, "C18–O19": 1.31, "Ru1–C20": 1.83, "C20–O21": 1.2, "Ru1–C22": 1.89, "C22–O23": 1.15}, "bader_charge_e": -2.36, "bader_charges_e": {"Ru1": 0.44, "C2": -0.17, "C5": -0.06, "C6": 0.04, "C10": -0.07, "C11": -0.56, "C14": 0.04, "C18": -0.31, "O19": -1.27, "C20": 0.71, "O21": -1.28, "C22": 0.98, "O23": -1.08}, "work_function_eV": {"the_layer_alone": 5.49, "with_it": 4.58}, "wavenumbers_cm-1": "36 47 60 79 88 101 110 123 128 155 170 186 202 221 245 268 286 291 316 333 413 435 449 453 463 467 491 502 541 550 563 569 609 692 693 718 859 882 958 977 991 1017 1033 1074 1144 1179 1225 1311 1365 1371 1382 1404 1426 1430 1448 1451 1461 1710 2023 2870 2933 2945 2974 2978 3001 3011 3038 3045 3101", "to_the_nearest_spectators_Å": ["H13–H(l) 2.10", "H12–H(l) 2.11", "C20–H(l) 2.33"], "structure_Å": "Ru1 0.00 0.00 2.44; C2 -1.97 -0.91 3.08; H3 -2.63 -0.63 2.26; H4 -2.04 -1.95 3.38; C5 -1.57 0.06 4.05; C6 -1.34 -0.34 5.48; H7 -2.21 -0.04 6.08; H8 -1.24 -1.43 5.57; H9 -0.45 0.13 5.92; C10 -1.24 1.36 3.56; C11 -1.66 1.69 2.17; H12 -2.72 1.39 2.01; H13 -1.51 2.77 2.03; C14 -0.77 2.48 4.45; H15 -0.22 3.23 3.86; H16 -1.63 2.99 4.91; H17 -0.12 2.12 5.26; C18 -0.09 -2.43 0.96; O19 0.42 -3.52 1.49; C20 1.50 1.00 2.10; O21 2.46 1.64 1.76; C22 1.01 -1.33 3.32; O23 1.53 -2.11 3.98; Al(s) 0.50 -0.43 -0.09; Al(s) -1.46 1.61 -0.06; Al(s) -1.60 -2.32 -0.26; Al(s) 0.55 -4.42 -0.16; Al(s) 2.70 1.80 -0.22; H(l) -1.58 3.88 0.25; H(l) -3.65 1.97 0.21; H(l) 0.58 1.92 0.16"}}, "notes": ["Ru(dmbd)(CO)3* is bound differently on the clean face (Ru to 1 Al; C to 1 Al; O to 1 Al (×2)), so the two faces' values are of unlike states."], "doubts": ["Some of these results are doubtful; see the notes after them."], "notes_on_the_results": {"doubts": ["On a rigid slab the saddle has no imaginary mode, so its lowest one is left out of the rates."]}, "run_times": ["a search for a fragment's layers with the learned potential PET-MAD (164 atoms): 2,407 s on 16 vCPUs (Intel Xeon).", "anneals by molecular dynamics, and relaxations with a learned potential, and not DFT (152 atoms): 103 s on one shared H100.", "relaxations with a learned potential, and not DFT (152 atoms): 1 s on one shared H100.", "rev-vdW-DF2 relaxation of a slab in our DFT code, 4 runs (152 atoms): 57 to 400 s each on 16 vCPUs (AMD EPYC, Intel Xeon).", "rev-vdW-DF2 single point on a slab in our DFT code, with a search for lower electronic states, 4 runs (152 to 175 atoms): 84 to 867 s each on 16 vCPUs (AMD EPYC, Intel Xeon).", "a search for a fragment's poses with the learned potential PET-MAD (149 atoms): 1,416 s on 16 vCPUs (AMD EPYC).", "a search for a step's saddles with the learned potential PET-MAD, 2 runs (149 to 175 atoms): 2,554 to 5,298 s each on 16 vCPUs (AMD EPYC).", "a search for a fragment's poses among spectators with the learned potential PET-MAD (175 atoms): 2,256 s on 16 vCPUs (AMD EPYC).", "rev-vdW-DF2 search for a saddle and its ends in our DFT code, with the learned potential PET-MAD choosing the steps (175 atoms): 4,696 s on 16 vCPUs (Intel Xeon).", "r²SCAN+rVV10 single point on a slab in our DFT code, with a search for lower electronic states, 2 runs (152 to 175 atoms): 183 to 918 s each on 16 vCPUs (AMD EPYC, Intel Xeon).", "optB88-vdW single point on a slab in our DFT code, with a search for lower electronic states, 2 runs (152 to 175 atoms): 80 to 127 s each on 16 vCPUs (AMD EPYC, Intel Xeon).", "RPBE single point on a slab in our DFT code, with a search for lower electronic states, 2 runs (152 to 175 atoms): 87 to 231 s each on 16 vCPUs (Intel Xeon).", "rev-vdW-DF2 force constants of an adsorbate by finite differences in our DFT code, 4 runs (175 atoms): 780 to 3,590 s each on 16 vCPUs (AMD EPYC, Intel Xeon)."]}